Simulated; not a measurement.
{"formula": "YAs3O9", "space_group": "Cc", "property": "spin–orbit splittings at the band edges", "method": {"name": "r²SCAN with spin–orbit coupling", "program": "dft", "known_error": "In our tests on 11 semiconductors with no atom heavier than tellurium, r²SCAN's split-off energies were typically 5% under the measured ones (in Carrier and Wei, arXiv:cond-mat/0403409), while its gaps are usually too narrow, and its spin splittings have had only one test against measurement (Sakano et al., arXiv:1205.3005)."}, "notes": ["The bands, and so the gap, were made self-consistent with spin–orbit coupling, with no atom moved.", "Coordinates of k are in the reciprocal axes of the conventional cell.", "The remaining notes are on the crystal's structure and ground state.", "The gap in r²SCAN is typically 20 to 30% too narrow, by our tests."], "values": {"r²SCAN_gap_without_the_coupling_eV": 4.22, "r²SCAN_gap_with_the_coupling_eV": 4.22, "valence_top_at": "near k = (0.54, 0, −0.62)", "conduction_bottom_at": "Γ", "valence_spin_splitting_meV": 0, "conduction_spin_splitting_meV": 0, "conduction_spin_splitting_coefficient_α_eV_Å": "under 0.05"}, "structure": {"cell": {"a": 14.724, "b": 6.96, "c": 10.48, "beta": 128.08}, "sites": [["Y", "4a", 0, 0.2298, 0], ["As", "4a", 0.1464, 0.4187, 0.8317], ["As", "4a", 0.2606, 0.0714, 0.7826], ["As", "4a", 0.3542, 0.3905, 0.6691], ["O", "4a", 0.0558, 0.3177, 0.8525], ["O", "4a", 0.0982, 0.4853, 0.1577], ["O", "4a", 0.1304, 0.0138, 0.6216], ["O", "4a", 0.2212, 0.4001, 0.4761], ["O", "4a", 0.2581, 0.2569, 0.8939], ["O", "4a", 0.3413, 0.1626, 0.7252], ["O", "4a", 0.3435, 0.0946, 0.4151], ["O", "4a", 0.3607, 0.4456, 0.287], ["O", "4a", 0.463, 0.3802, 0.6642]], "relaxed_in": "r²SCAN", "starting_structure": "a guess, made by putting other elements into another crystal's structure, and relaxing or resizing it with learned potentials"}, "ground_state": {"method": "r²SCAN", "program": "dft", "energy_above_hull_meV_per_atom": 46, "magnetic_order": "none"}, "notes_on_the_results": {"notes": ["Without the coupling, neither edge is a threefold level that lies clear of the other bands, so no split-off energy is given.", "Spins at the valence edge: the band's two branches lie within 1 meV of each other. The edge is a valley away from the k-points at which time reversal makes them meet, so it has no linear coefficient.", "Spins at the conduction edge: the band's two branches lie within 1 meV of each other. Near Γ they have no splitting that is linear in k, or one with a coefficient under 0.05 eV Å."]}, "run_times": {"this_property": ["r²SCAN+SOC single point with band energies (26 atoms, 24 k-points, with a search for the band edges over many further k-points): 1.8 min on 16 vCPUs (AMD EPYC)."]}}